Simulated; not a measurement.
{"formula": "Pb2(CO3)(S2O3)", "space_group": "Pnma", "property": "refractive index and optical absorption", "method": {"name": "r²SCAN with spin–orbit coupling, by independent particles, with the shift that would give HSE06's gap without the coupling, and without excitons, local fields or phonons", "program": "dft", "known_error": "In our tests it missed 15 measured gaps of compounds of Tl, Pb or Bi by 0.4 eV on average, mostly too low, and eight refractive indices were 4% too high."}, "notes": ["Each transition is smeared by 0.1 eV, which limits how well an onset is placed.", "Local fields, which are strong in a molecule or a molecular ion, would lower the index most along its bonds, and can halve the birefringence, though they hardly changed a carbonate's.", "The remaining notes are on the crystal's structure and ground state.", "The gap in r²SCAN is typically 20 to 30% too narrow, by our tests.", "With spin–orbit coupling a gap in r²SCAN is usually too narrow, so it needn't be nearer the real one than the gap without."], "caution": "The crystal's structure or ground state is in some doubt; see the notes after the results.", "values": {"refractive_index_at_long_wavelengths": 2.11, "electronic_permittivity": 4.47, "refractive_index_at_589_nm": 2.2, "refractive_index_at_589_nm_by_polarisation": {"along a": 2.09, "along b": 2.27, "along c": 2.23}, "birefringence_at_long_wavelengths": 0.143, "birefringence_at_589_nm": 0.179, "abbe_number": 18, "onset_of_direct_absorption_at_1_per_μm_eV": 3.78, "onset_above_band_gap_eV": 0.43, "onset_of_direct_absorption_at_10_per_μm_eV": 4.05, "direct_absorption_at_589_nm_per_μm": 0, "efficiency_of_an_ideal_solar_cell_0.5_μm_thick_by_direct_absorption_percent": 0.4}, "structure": {"cell": {"a": 16.372, "b": 8.775, "c": 4.606}, "sites": [["Pb", "8d", 0.1361, 0.0133, 0.0874], ["C", "4c", 0.2121, 0.25, 0.6208], ["S", "4c", 0.0032, 0.25, 0.5751], ["S", "4c", 0.3862, 0.25, 0.0735], ["O", "4c", 0.0612, 0.25, 0.3283], ["O", "4c", 0.1861, 0.25, 0.8863], ["O", "8d", 0.014, 0.1105, 0.7494], ["O", "8d", 0.2248, 0.1213, 0.4962]], "relaxed_in": "r²SCAN", "starting_structure": "a measured one from the Crystallography Open Database"}, "ground_state": {"method": "r²SCAN", "program": "dft", "energy_above_hull_meV_per_atom": 33, "magnetic_order": "none"}, "notes_on_the_results": {"notes": ["Every transition is moved up by 0.62 eV, which without the coupling would make the least direct gap 4.09 eV, as in HSE06. The coupling narrows r²SCAN's least direct gap by 0.50 eV, to 2.97 eV, which the shift makes 3.59 eV. It narrows r²SCAN's band gap by 0.46 eV, and the same change turns the 3.80 eV in HSE06 into 3.35 eV.", "Some polarisation reaches 1 per μm at 3.73 eV, and at 3.98 eV all of them do, a spread of 0.24 eV. By axis, it is first reached at 3.98 eV along a, 3.73 eV along b and 3.77 eV along c.", "Up to 11 eV, the mean ε₂, smoothed by 0.1 eV, has peaks of 4.2 at 4.7 eV and 5.8 at 7.0 eV.", "Without the coupling, by the same functional and shift, absorption would reach 1 per μm at 4.35 eV, which is 0.55 eV above its band gap of 3.80 eV; the spread between polarisations would be 0.38 eV; the index at 589 nm would be 2.14; the Abbe number would be 23.0; a film's efficiency would be 0.0%.", "The remaining notes are on the crystal's structure and ground state.", "The ground state's band edges weren't searched for again with spin–orbit coupling, so its gap with that may be too wide."]}, "run_times": {"this_property": ["r²SCAN single point (44 atoms, 16 k-points): 26 s on 4 vCPUs (AMD EPYC).", "r²SCAN single point (44 atoms, 64 k-points): 14 s on 16 vCPUs (AMD EPYC).", "HSE06 single point with band energies (44 atoms, 8 k-points, bands at 4 k-points): 34 s on 16 vCPUs (AMD EPYC).", "r²SCAN+SOC single point with band energies (44 atoms, 16 k-points, with a search for the band edges over many further k-points): 83 s on 16 vCPUs (AMD EPYC).", "r²SCAN+SOC single point with independent-particle optics (44 atoms, 64 k-points, 512-point k-mesh for the optics, 596 bands): 25 min on 16 vCPUs (AMD EPYC).", "r²SCAN single point with independent-particle optics (44 atoms, 64 k-points, 512-point k-mesh for the optics, 298 bands): 3.0 min on 16 vCPUs (AMD EPYC).", "r²SCAN single point with independent-particle optics (44 atoms, 24 k-points, 298 bands, k·p interpolation between the k-points): 4.6 min on 4 vCPUs (AMD EPYC).", "Together these used 8.3 vCPU-hours."]}}